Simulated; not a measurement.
{"formula": "CsK2Ho(PO4)2", "space_group": "P-3m1", "property": "point defect", "of": {"defect": "N on O's site", "site": ["O", "6i", 0.1849, 0.8151, 0.6624]}, "method": {"name": "HSE06 supercell at one k-point, with the atoms held where r²SCAN left them after a search in PBEsol, and corrected for its size", "program": "VASP 6.6.1, with our DFT code for the band gap and the permittivities, and pydefect 0.10.1 for the correction"}, "notes": ["Charges from +1 to −1 were calculated, in a supercell of 56 atoms whose images lie 9.8 Å apart. There, at one mean-value k-point, away from Γ, VASP relaxed eleven defect structures with PBEsol, and then, with r²SCAN, the best at each charge that the defect held. A relaxation stops, often at its first step in the second functional, once it is predicted to gain under 4 meV more in the first or 8 meV in the second, and that gain is counted. One that runs out of steps may have up to 50 meV left. The size correction (after Kumagai and Oba) uses a static permittivity of 8.0 to 8.7 by axis. Of two sites it is on the one that is lowest at a charge of −1, by 0.66 eV in PBEsol. Its other charges were started only there, and on another site its levels may differ.", "Each charge's spin was chosen at a k-point that splits degenerate levels, and in PBEsol unless another came close there, so a higher one may be the true one. Only the nearest neighbours are listed, so longer bonds may be left out.", "The remaining notes are on the crystal's structure and ground state.", "Ho is calculated as trivalent, with its 4f electrons held in the core, so their moment and levels are left out. Its PAW file is pslibrary's, regenerated with an added f projector that was set by agreement with VASP.", "The gap in r²SCAN is usually too narrow, but the 4f levels that are left out, above all Pr's and Tb's, can really lie inside a wide gap, and make the real one narrower still."], "caution": "Some of these results are doubtful; see the notes after them.", "values": {"host_band_gap_eV": 6.8, "stable_charges": [1, 0, -1], "transition_levels": [{"charges": "+1/0", "above_valence_band_eV": 1.12, "below_conduction_band_eV": 5.69}, {"charges": "0/-1", "above_valence_band_eV": 2.69, "below_conduction_band_eV": 4.11}]}, "structure": {"cell": {"a": 5.651, "c": 7.955}, "sites": [["Cs", "1a", 0, 0, 0], ["K", "2d", "1/3", "2/3", 0.254], ["Ho", "1b", 0, 0, 0.5], ["P", "2d", "1/3", "2/3", 0.7313], ["O", "2d", "1/3", "2/3", 0.9214], ["O", "6i", 0.1849, 0.8151, 0.6624]], "relaxed_in": "r²SCAN", "starting_structure": "a measured one from the Crystallography Open Database"}, "ground_state": {"method": "r²SCAN", "program": "our DFT code", "energy_above_hull_meV_per_atom": 0, "magnetic_order_without_4f_moments": "none"}, "notes_on_the_results": {"notes": ["VASP then ran HSE06 on three of the defect's structures and on the perfect cell, with the atoms held. Those are the states that were stable in r²SCAN or might become so, and the hybrid hasn't tested any other charge. The valence-band top is the perfect cell's highest level, moved by r²SCAN's step from its k-point to the true top, and the gap of 6.8 eV is HSE06's by our DFT code. The 4f electrons of Ho are held in the core, so any band edge, level or trapping that they would bring is left out.", "As the Fermi level rises through the gap, the defect's charge goes from +1 to 0, then −1. (+1/0) lies 1.12 eV above the valence-band top and 5.69 eV below the conduction-band bottom. (0/−1) lies 2.69 eV above the valence-band top and 4.11 eV below the conduction-band bottom.", "Counting from the valence-band top, the study from r²SCAN's energies, in the same gap, has (+1/0) at 1.18 eV; (0/−1) at 2.72 eV.", "At a charge of −1, it has 1 P at 1.56 Å and 1 Ho at 2.14 Å, where O had 1 P at 1.55 Å and 1 Ho at 2.22 Å. At a charge of 0, with one unpaired electron and 74% of the atoms' spin on one N, it has 1 P at 1.61 Å and 1 Ho at 2.30 Å, where O had 1 P at 1.55 Å and 1 Ho at 2.22 Å. At a charge of +1, with two unpaired electrons and 72% of the atoms' spin on one N, it has 1 P at 1.66 Å and 1 Ho at 2.46 Å, where O had 1 P at 1.55 Å and 1 Ho at 2.22 Å.", "At a charge of +1, HSE06 leaves a force of 1.0 eV/Å, net of any in the perfect cell, on an atom, so that state might gain up to some tenths of an eV by relaxing.", "In the study in r²SCAN, the last hole at a charge of +1 is bound hardly more deeply, if at all, than one that traps itself in the perfect crystal, which gains 1.04 eV with its self-interaction avoided. So it may belong or pass to the host, and that charge may not be stable. HSE06 often makes so wide a gap too narrow, by a few tenths of an eV or, in the widest, by over 2 eV, so levels may lie further from one edge or both than is given, and one just inside the true gap may be missed."], "on_the_method": {"known_error": "Only two deep acceptors' levels were checked, which were 0.06 and 0.13 eV deeper than measured."}}, "run_times": {"this_property": ["Our DFT code, r²SCAN single point (14 atoms, 48 k-points): 7 s on 4 vCPUs (AMD EPYC).", "Our DFT code, HSE06 single point with band energies (14 atoms, 36 k-points, bands at 1 k-point): 33 s on 16 vCPUs (AMD EPYC).", "Our DFT code, r²SCAN single point with band energies (14 atoms, 100 k-points, bands at 4 k-points): 12 s on 4 vCPUs (AMD EPYC).", "Our DFT code, r²SCAN DFPT Γ-point phonons, permittivity and Born charges with their ground state (14 atoms, 48 k-points): 2.5 min on 16 vCPUs (AMD EPYC).", "pydefect, finite-size charge corrections, 12 runs: 2 to 4 s each on 4 vCPUs, summing to 31 s.", "Its runs, timed or not, include those on the perfect crystal, and the semilocal search for the defect's structures."]}}